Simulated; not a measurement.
{"series": "Substitutes for Sb, and its vacancy, at the 30° Shockley partial (Sb core) in AlSb", "what_changes": "the defect", "about": "These values are gathered from the members' own records, and the series may have further members that aren't given here. A pair of members is compared in the methods that have both. The methods disagree on it if two put it in opposite orders, each by more than any stated margin, and it's otherwise too close to tell if one is within that margin. Signs are counted likewise. A percentage is null where the mean size is within the margin. Agreement between methods doesn't show that they're right.", "quantities": [{"quantity": "the binding energy at the best place found, with the Fermi level at mid-gap unless a note says otherwise, in eV (positive for attraction)", "methods_and_checks": ["Plane-wave PAW DFT, on periodic arrays of dislocations 1 to 4 nm apart. r²SCAN relaxed the structures, and the other methods are single points. This kind of calculation missed its small check against measurements. In Si, r²SCAN binds neutral O 44% and neutral B 90% more strongly than measured, and neutral Au 53% more weakly, though measurements average over sites. A weaker check of sites, mostly against images of nitride alloys, passed with 9 of 10: in eight cases in GaN, AlN and diamond (four from one experiment) r²SCAN puts the solute on the observed side of the core, as its size alone would, and in GaN it picks the dislocation that gathers more Al, but not the one that gathers more Mg. Binding energies in other hosts, and the charge levels, are unchecked."], "members": [{"member": "vacancy", "note": "Its charge is −1 at the core and −1 in the perfect crystal. Its record lists doubts.", "r²SCAN": 1.8, "HSE06": 1.78, "dielectric-dependent r²SCAN hybrid": 1.87}, {"member": "C", "note": "Its charge is −1 at the core and −1 in the perfect crystal. Its record lists doubts.", "r²SCAN": 0.73, "HSE06": 0.75, "dielectric-dependent r²SCAN hybrid": 0.76}, {"member": "N", "note": "Its charge is −2 at the core and 0 in the perfect crystal. Its record lists doubts.", "r²SCAN": 1.69, "HSE06": 1.55, "dielectric-dependent r²SCAN hybrid": 1.72}, {"member": "O", "note": "Its charge is −1 at the core and −1 in the perfect crystal. Its record lists doubts.", "r²SCAN": 1.95, "HSE06": 1.94, "dielectric-dependent r²SCAN hybrid": 2.01}, {"member": "Al", "note": "Its charge is −2 at the core and −2 in the perfect crystal. Its record lists doubts.", "r²SCAN": 1.22, "HSE06": 1.23, "dielectric-dependent r²SCAN hybrid": 1.28}, {"member": "Si", "note": "Its charge is −1 at the core and −1 in the perfect crystal. Its record lists doubts.", "HSE06": 0.4}, {"member": "P", "r²SCAN": 0.29, "HSE06": 0.3, "dielectric-dependent r²SCAN hybrid": 0.3}, {"member": "S", "note": "Its charge is −1 at the core and +1 in the perfect crystal. Its record lists doubts.", "r²SCAN": 1.66, "HSE06": 1.51, "dielectric-dependent r²SCAN hybrid": 1.66}, {"member": "Ga", "note": "Its charge is −2 at the core and −2 in the perfect crystal. Its record lists doubts.", "r²SCAN": 1.03, "HSE06": 1.08, "dielectric-dependent r²SCAN hybrid": 1.08}, {"member": "Ge", "note": "Its charge is −1 at the core and −1 in the perfect crystal. Its record lists doubts.", "r²SCAN": 0.38, "HSE06": 0.42}, {"member": "As", "r²SCAN": 0.2, "HSE06": 0.2, "dielectric-dependent r²SCAN hybrid": 0.21}, {"member": "Se", "note": "Its charge is −1 at the core and +1 in the perfect crystal. Its record lists doubts.", "r²SCAN": 1.36, "HSE06": 1.19, "dielectric-dependent r²SCAN hybrid": 1.36}, {"member": "In", "note": "Its charge is −2 at the core and −1 in the perfect crystal. Its record lists doubts.", "r²SCAN": 1.24, "HSE06": 1.24, "dielectric-dependent r²SCAN hybrid": 1.27}, {"member": "Te", "note": "Its charge is −1 at the core and +1 in the perfect crystal. Its record lists doubts.", "r²SCAN": 1.02, "HSE06": 0.84, "dielectric-dependent r²SCAN hybrid": 1.0}]}]}